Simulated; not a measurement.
{"formula": "GdFeSi", "space_group": "P4/nmm", "property": "electric field gradients and quadrupole couplings", "method": {"name": "r²SCAN", "program": "dft", "known_error": "In our tests on 74 crystals, none a known magnet or with a U, 83 quadrupole couplings lay typically 10% from the measured ones, but small ones can be far off, and in four salts with nearly degenerate d orbitals Fe's Mössbauer splittings were mostly 1.6 to 3 times too large."}, "notes": ["The gradients are for atoms at rest. Vzz is the tensor's principal value of largest size. A coupling is the size of eQVzz/h, for the isotope's tabulated quadrupole moment Q (Stone, IAEA, INDC(NDS)-0833, 2021).", "Spin–orbit coupling is left out, which can move the gradients at and beside Gd. In our tests it moved some heavy elements' by next to nothing, and Bi's in Bi₂Se₃ by over half.", "The gradient at Gd is less sure than the known error says: in our tests on three metals, Gd's was 0.4 to 1.6 times the measured one.", "The gradients are those of the magnetic state, whose order, uneven filling of the orbitals or slight distortion can give a site a gradient or an asymmetry that the structure's symmetry forbids. Where it makes a site's atoms differ, the largest is given. An NQR line leaves out the hyperfine field of that order, which would split it.", "The remaining notes are on the crystal's structure and ground state.", "r²SCAN puts the magnetic metals Cr, Fe and Co too low in energy beside many of their compounds, so one that has been made can seem unstable, most of all where that element is among its competing phases.", "r²SCAN can give a metal moments that are too large, or that the real one lacks, and can choose the wrong order."], "caution": "Some of these results are doubtful; see the notes after them.", "values": {"sites": {"Gd": {"Vzz_1e21_V_per_m2": -3.18, "asymmetry": 0.0, "Vzz_axis": "along c", "isotope": "155Gd", "quadrupole_coupling_size_MHz": 97.7, "highest_NQR_line_MHz": 48.8}, "Fe": {"Vzz_1e21_V_per_m2": -1.71, "asymmetry": 0.0}, "Si": {"Vzz_1e21_V_per_m2": 0.07, "asymmetry": 0.0}}}, "structure": {"origin_choice": 2, "cell": {"a": 3.863, "c": 7.421}, "sites": [["Gd", "2c", 0.25, 0.25, 0.3432], ["Fe", "2a", 0.75, 0.25, 0], ["Si", "2c", 0.25, 0.25, 0.8016]], "relaxed_in": "r²SCAN", "starting_structure": "a calculated one from the Open Quantum Materials Database"}, "ground_state": {"method": "r²SCAN", "program": "dft", "energy_above_hull_meV_per_atom": 44, "magnetic_order": "ferrimagnetic"}, "notes_on_the_results": {"notes": ["At Fe and Si, a coarser mesh of k-points may change the gradient by up to a quarter, or by 0.04 × 10²¹ V/m² where it is small.", "The remaining notes are on the crystal's structure and ground state.", "Against the structure on which the magnetic orders were first compared, the lowest one's relaxation strains the crystal by up to 3.0% and shifts atoms by up to 0.05 Å."]}, "run_times": {"this_property": ["r²SCAN single point with electric field gradients, 2 runs (6 atoms, spin-polarised): 29 s (1,690 k-points) and 50 s (3,584 k-points) on 16 vCPUs (AMD EPYC)."]}}